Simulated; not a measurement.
{"formula": "PmZnSbO", "space_group": "P4/nmm", "property": "relaxed structure and formation energy", "method": {"name": "r²SCAN", "program": "our DFT code", "known_error": "On compounds of trivalent lanthanides with 4f in the core in our tests, it missed measured volumes by 1.5% and five formation enthalpies by 0.1 eV per atom on average. Its competing phases and elements may have used any of our builds. Put on one zero, their energies agreed within 0.13 meV per atom in nine of ten, but about one magnetic run in fifty ended in another state."}, "notes": ["A learned potential took the relaxation's first steps, and DFT finished it. No distortion of lower symmetry was looked for, except any that an order of spins or orbitals brings, so the crystal may be unstable against one.", "The values with spin–orbit coupling rest on a further run, with no atom moved. All the others leave it out.", "The hull is built from a list of measured and predicted phases of these elements, in the same method. Most of those were relaxed by a learned potential and then loosely by DFT, which in a few left the potential's cell as it was.", "The density takes Pm's mass number as 145.", "Our list of phases has no other structure of this formula, so none was compared.", "Pm is calculated as trivalent, with its 4f electrons held in the core, so their moment and levels are left out. Its PAW file is pslibrary's, regenerated with an added f projector that was set by agreement with VASP.", "Holding 4f in the core leaves false steps in formation energy from one lanthanide to the next. In our tests against measurement, and relative to La₂O₃, the sesquioxides in plain r²SCAN are bound too weakly by 0.4 eV for each Pr, 0.25 for Nd and 0.1 for Sm, and too strongly by up to 0.1 for Tb to Er and 0.2 for Tm. Gd's and Lu's, with 4f in the valence, are 0.15 and 0.2 too weak on that scale. The steps are smaller in alloys. The energy above the hull mostly cancels these steps. A frozen 4f shell overstates the lanthanides' contraction. In our r²SCAN tests against measured cells, insulators' volumes were typically 2% too large with Pr or Nd and 1 to 2% too small with Dy to Tm, against 0.5% too large with Y, La or Lu.", "Promethium has no stable isotope, so this crystal is radioactive.", "With spin–orbit coupling a gap in r²SCAN is usually too narrow, so it needn't be nearer the real one than the gap without.", "Its values with spin–orbit coupling are our DFT code's without it, plus the changes that VASP finds in r²SCAN, since our DFT code can't add it with our PAW files that hold 4f electrons in the core."], "caution": "Some of these results are doubtful; see the notes after them.", "values": {"formation_energy_eV_per_atom": -1.858, "energy_above_hull_meV_per_atom": 0, "band_gap_eV": 0.52, "gap_is_direct": true, "least_direct_gap_eV": 0.52, "density_g_per_cm3": 7.05, "volume_Å3_per_atom": 20.5, "magnetic_order_without_4f_moments": "none", "formation_energy_with_spin_orbit_eV_per_atom": -1.853, "band_gap_with_spin_orbit_eV": 0.31, "least_direct_gap_with_spin_orbit_eV": 0.31, "dimensions_of_bonding": 3, "is_polar": false, "nearest_neighbours_Å": {"Pm–O": 2.35, "Zn–Sb": 2.71}, "neighbours": {"Pm": "4 O at 2.35 Å, 4 Sb at 3.51 Å and 4 Pm at 3.67 Å [1 more Sb at 4.13 Å]", "Zn": "4 Sb at 2.71 Å and 4 Zn at 2.93 Å", "Sb": "4 Zn at 2.71 Å and 4 Pm at 3.51 Å [1 more Pm at 4.13 Å]", "O": "4 Pm at 2.35 Å [OPm₄ tetrahedron, angles 103 to 124°]"}, "lowest_mixture_of_other_formulas": [{"formula": "Pm2SbO2", "space_group": "I4/mmm", "share_of_atoms": 0.505, "formation_energy_eV_per_atom": -2.886, "structure_is_by_analogy": true}, {"formula": "ZnSb2", "space_group": "P2_1/c", "share_of_atoms": 0.223, "formation_energy_eV_per_atom": -0.097, "structure_is_by_analogy": true}, {"formula": "PmZn11", "space_group": "I4_1/amd", "share_of_atoms": 0.192, "formation_energy_eV_per_atom": -0.257, "structure_is_by_analogy": true}, {"formula": "Pm2O3", "space_group": "Ia-3", "share_of_atoms": 0.08, "formation_energy_eV_per_atom": -3.675, "structure_is_from": "the Materials Project"}], "energy_above_that_mixture_meV_per_atom": -36}, "structure": {"origin_choice": 2, "cell": {"a": 4.148, "c": 9.533}, "sites": [["Pm", "2c", 0.25, 0.25, 0.3844], ["Zn", "2a", 0.75, 0.25, 0], ["Sb", "2c", 0.25, 0.25, 0.8175], ["O", "2b", 0.75, 0.25, 0.5]], "relaxed_in": "r²SCAN", "before_relaxation": {"source": "a guess, made by putting other elements into another crystal's structure, and relaxing or resizing it with learned potentials", "space_group": "P4/nmm", "origin_choice": 2, "cell": {"a": 4.145, "c": 9.607}, "sites": [["Pm", "2c", 0.25, 0.25, 0.3849], ["Zn", "2a", 0.75, 0.25, 0], ["Sb", "2c", 0.25, 0.25, 0.8141], ["O", "2b", 0.75, 0.25, 0.5]]}}, "notes_on_the_results": {"notes": ["With a gap as narrow as this crystal's, r²SCAN can put the wrong valley lowest, as it does in Ge.", "Through its 4 O, Pm shares edges with 4 Pm, and corners with 4 Pm (Pm–O–Pm 124°). That count leaves out Zn and Sb.", "The formation energy is relative to double hcp Pm, hcp Zn, rhombohedral Sb and O₂ molecules.", "The relaxed crystal is itself among the listed phases, one built by analogy with a form of NdZnSbO.", "No moments survive from a start with parallel spins.", "The band gap is direct, at Γ. The valence bands are as high at a point near k = (0.15, 0, 0), to within 0.01 eV. Here k is in the reciprocal axes of the conventional cell.", "In VASP's r²SCAN, the gap with spin–orbit coupling is 0.30 eV, against 0.51 eV without it. Its band edges weren't searched for again with spin–orbit coupling, so its gap with that may be too wide.", "Without spin–orbit coupling, a narrow gap in r²SCAN of a compound of Sb, Te, Hg or Tl can be too wide as well as too narrow."]}, "run_times": {"relaxation_and_ground_state": ["The learned potential PET-OMat, first guess at the structure, which DFT may not use (8 atoms): 8 s on 4 vCPUs (Intel Xeon).", "Our DFT code, r²SCAN single point, 2 runs (8 atoms): 10 s (64 k-points, spin-polarised) and 12 s (256 k-points) on 4 vCPUs (Intel Xeon).", "Our DFT code, r²SCAN relaxation (8 atoms, 147 k-points, 6 steps): 17 s on 4 vCPUs (Intel Xeon).", "Our DFT code, r²SCAN single point with band energies, 2 runs (8 atoms, 128 k-points): 10 s (bands at 10 k-points) and 19 s (bands at 92 k-points) on 4 vCPUs (Intel Xeon)."]}}